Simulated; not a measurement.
{"formula": "BaSe", "space_group": "Fm-3m", "property": "barrier to an atom's migration", "of": {"atom": "Se", "mechanism": "interstitial", "path": "the easiest that leads in all three directions"}, "method": {"name": "r²SCAN+rVV10 in a supercell, on paths from nudged elastic bands in the learned potential PET-MAD", "program": "The DFT code, with UPET 0.3.1 and ASE 3.30 for the paths", "known_error": "For insulators' own interstitials we have compared only four barriers with measurements, and plain r²SCAN was 0.2 to 0.4 eV too low for F in three fluorites, and 0.06 for Ag in AgBr."}, "notes": ["The barrier is the least energy, above the lowest form of one isolated interstitial, at which the hops that were found join into one network in three directions. The energy to make the interstitial, its binding to other defects, and zero-point motion are left out.", "The supercell has 54 atoms and repeats every 14.0 Å, with the crystal's lattice held. The supercell is neutral, but its interstitial may pass charge to the crystal's bands, and a real one may be charged.", "The potential's own figures, the hops' lengths, the neighbours at the saddle and the size corrections come from structures that the learned potential PET-MAD relaxed and DFT didn't. The potential was trained on r²SCAN.", "Each energy has its own size correction, for the strain between the defect and its periodic copies, which the potential finds in a cell of 324 atoms.", "For such a defect a potential can be much farther from DFT than for a simple ion in a salt.", "The search follows a limited number of forms and hops, and can miss a lower path.", "Fixed settings of the search for hops, unless a run says otherwise: BFGS relaxes the defect's forms to 0.015 eV/Å or for 150 steps, whichever comes first. Each hop is first relaxed halfway along, in up to 5 of the roomiest ways past the atoms in between. Only hops that may bear on a barrier, and a few more, get a band, by one of those ways. Another way gets one only if its middle lies below that band's top, so a lower way can be missed. A band starts with 5 to 9 images between its ends, and has springs of 1 eV/Å² and the improved tangent. FIRE moves it to 0.3 eV/Å or for 25 steps, and then, with its top image climbing and looser limits for the others, to 0.04 eV/Å or for 80 steps. A band that passes a resting place is split there. A top image that hasn't settled is then moved on its own, by BFGS. A hop is given up if its ends relax to other places, if over 0.12 eV/Å is left on its top image, or if an atom jumps over 2.2 Å between images. In a larger cell BFGS relaxes each form and saddle to 0.01 eV/Å or for 110 steps, with a saddle kept from moving along its unstable mode, or along its band if none is found. It counts as lost there if its fastest atom's distance to one of its 4 nearest neighbours changes by over 0.3 Å. Any band still running 120 minutes into the search is stopped, and so is any relaxation at 180 minutes.", "Fixed settings of the denser bands in PET-MAD: up to 12 hops that still have no saddle, and may decide the easiest path or the barrier that was asked for, get such bands from two starts, and keep the lower. Those have 7 to 35 images between their ends, whatever number the run has set, and springs of 5 eV/Å². FIRE moves them whole for up to 250 steps, and only then do their top images climb, by BFGS. They are given up 220 minutes into the search, and in this potential the search's other two limits on time are 180 minutes longer than usual.", "Fixed settings of DFT's correction of a hop: it takes up to 10 quasi-Newton steps, which start from the potential's force constants and move no atom over 0.2 Å. They end once the next is predicted to change the energy by under 0.02 eV, or 0.06 after the last that is allowed, and that change is added. A saddle whose first forces reach 0.15 eV/Å (rms) is also tested by a step off it, if any step is left.", "The remaining notes are on the crystal's structure and ground state.", "The gap in r²SCAN+rVV10 is typically 20 to 30% too narrow, by our tests."], "values": {"barrier_in_all_three_directions_eV": 0.3, "hops_calculated_in_DFT": [{"between": "two like forms of the interstitial", "only_turns_in_place": true, "atoms_move_by_Å": [1.19, 1.16], "saddle_above_the_lowest_form_eV": 0.3}], "neighbours_of_the_atom_that_moves_farthest": {"at_the_limiting_saddle": "3 Ba at 2.98 to 3.12 Å and 1 Se at 2.32 Å", "nearest_other_atom_there": "Se at 3.85 Å", "nearest_Ba_there_had_they_not_moved": "2.59 to 3.02 Å"}, "size_correction_in_the_barrier_eV": -0.01, "by_the_learned_potential_alone": {"barrier_in_all_three_directions_eV": 0.34, "energies_along_the_limiting_hop_without_size_correction_eV": [0.01, 0.12, 0.29, 0.35, 0.27, 0.11, 0.01], "limiting_hop_bows_by_Å": 0.0}}, "structure": {"cell": {"a": 6.609}, "sites": [["Ba", "4a", 0, 0, 0], ["Se", "4b", 0.5, 0.5, 0.5]], "relaxed_in": "r²SCAN+rVV10", "starting_structure": "a measured one from the Crystallography Open Database"}, "ground_state": {"method": "r²SCAN+rVV10", "program": "dft", "energy_above_hull_meV_per_atom": 0, "magnetic_order": "none"}, "notes_on_the_results": {"notes": ["As the potential relaxes it, without DFT, the interstitial is a pair of Se atoms 2.35 Å apart, in place of one on a site of Se.", "For the interstitial and the saddle, DFT's energy is that of a structure which the potential relaxed and DFT didn't, since DFT's forces on it were already small. The path also needs 1 other kind of hop, with a lower saddle, which this calculation left to the potential.", "The interstitial and the saddle were both started with a spin, and ended with none.", "On the potential's interstitial and saddle, r²SCAN+rVV10 found forces of 0.03 eV/Å (rms), for which the change from relaxing, under 0.02 eV, was only estimated.", "Of 7 candidate hops, the potential has a finished band for each. With no correction for the cell's size, it has the limiting hop's top at 0.35 eV. The lowest hops that this calculation left to the potential are one in which 3 atoms move together, by 2.32, 1.19 and 1.16 Å, with its top at 0.12 eV; one in which the interstitial only turns in place, 2 atoms moving by 1.68 and 1.64 Å, at 0.44 eV.", "The easiest path, which crosses the crystal along ⟨110⟩, or along a like direction in a separate row, takes 0.01 eV, by a calculation that rests partly on structures which only the potential relaxed.", "In the supercell the potential has 0.12 eV for the saddle that limits its own easiest path, and on the same structures, with no atom moved, a second potential, PET-OMat, has −0.02 eV."]}, "run_times": {"this_property": ["The learned potential PET-MAD, relaxations and nudged elastic bands for an interstitial's hops, then single points of the smaller cell in PET-OMat (55 atoms, at least 7 paths, minima and saddles relaxed again with 325 atoms): 5.0 min on 16 vCPUs (Intel Xeon).", "The learned potential PET-MAD, finite-difference Hessian to precondition DFT's steps, 2 runs (55 atoms): 26 to 42 s each on 4 vCPUs (AMD EPYC).", "r²SCAN+rVV10 single point, 2 runs (55 atoms, 1 k-point, spin-polarised): 44 to 51 s each on 16 vCPUs (Intel Xeon).", "Together these used 1.8 vCPU-hours."]}}